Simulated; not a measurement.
{"formula": "La2Zn2O5", "space_group": "Pnma", "property": "point defect", "of": {"defect": "Zr on La's site"}, "method": {"name": "r²SCAN supercell at one k-point, searched from several starting structures in PBEsol, relaxed in VASP, given its energies by single points in our DFT code, corrected for its size, and set against HSE06's band edges", "program": "VASP 6.6.1 for the supercells' structures, with our DFT code for their energies, our DFT code for the band edges and the permittivity, and pydefect 0.10.1 for the correction", "known_error": "Twenty donors' levels were 0.15 eV from measured ones on average, but the seven deeper than 0.1 eV were 0.4 off and the worst 1.4; formation energies were 0.5 eV off for Schottky and Frenkel pairs, nearly all in halides, and a like calculation of neutral oxygen vacancies was 0.8 eV off. All those tests but the oxygen vacancies' had VASP's energies for the supercells, and not our DFT code's. The cells weren't relaxed again in our DFT code, which would usually change the energies only slightly."}, "notes": ["Charges from +1 to −1 were calculated, in a supercell of 144 atoms whose images lie 11.4 Å apart. There, at one mean-value k-point, away from Γ, VASP relaxed eleven defect structures with PBEsol, and then, with r²SCAN, the best at each charge that the defect held. A relaxation stops, often at its first step in the second functional, once it is predicted to gain under 4 meV more in the first or 8 meV in the second, and that gain is counted. One that runs out of steps may have up to 50 meV left. The size correction (after Kumagai and Oba) uses a static permittivity of 23 to 27 by axis.", "Each charge's spin was chosen at a k-point that splits degenerate levels, and in PBEsol unless another came close there, so a higher one may be the true one. Only the nearest neighbours are listed, so longer bonds may be left out. HSE06 often makes so wide a gap too narrow, by a few tenths of an eV or, in the widest, by over 2 eV, so levels may lie further from one edge or both than is given, and one just inside the true gap may be missed. The edges' error also passes into the formation energies of charged states, and of those with a shallow or localised carrier.", "The remaining notes are on the crystal's structure and ground state.", "The gap of an oxide of Zn, Cd, In or tetravalent Sn in r²SCAN is often half the real one."], "caution": "Some of these results are doubtful; see the notes after them.", "values": {"host_band_gap_eV": 3.4, "stable_charges": [1, -1], "transition_levels": [{"charges": "+1/-1", "above_valence_band_eV": 2.8, "below_conduction_band_eV": 0.6}], "formation_energy_with_fermi_level_at_valence_band_top_eV": {"+1": -0.45, "-1": 5.14}, "formation_energy_with_fermi_level_in_mid_gap_eV": 1.24, "growth_for_these_energies": {"favours_the_defect": "most", "chemical_potentials_from_elements_at_0_K_eV": {"Zr": -5.15, "La": -4.3}, "in_equilibrium_with": ["the phases into which the crystal would decompose, in its place", "elemental Zn", "solid La₂O₃ from the Materials Project", "solid ZnO from the Materials Project", "solid La₂Zr₂O₇ from the Materials Project"]}}, "structure": {"cell": {"a": 5.545, "b": 15.868, "c": 5.682}, "sites": [["La", "8d", 0.0288, 0.1133, 0.4882], ["Zn", "4a", 0, 0, 0], ["Zn", "4c", 0.0439, 0.25, 0.9487], ["O", "4c", 0.399, 0.25, 0.8775], ["O", "8d", 0.0353, 0.6415, 0.9189], ["O", "8d", 0.2143, 0.5174, 0.2878]], "relaxed_in": "r²SCAN", "starting_structure": "a calculated one from the Alexandria database"}, "ground_state": {"method": "r²SCAN", "program": "our DFT code", "energy_above_hull_meV_per_atom": 52, "magnetic_order": "none"}, "notes_on_the_results": {"notes": ["Aligned by the mean electrostatic potential, HSE06's valence-band top lies 0.85 eV below r²SCAN's, and its conduction-band bottom 0.28 eV above r²SCAN's, whose gap is 2.26 eV with the supercell's settings. Unless it is said below, a deep level stays put while those edges move, so its depth changes by that edge's shift.", "The formation energies and levels are from single points in our DFT code with r²SCAN, at the same k-point, on the structures that VASP relaxed: the perfect cell's and the defect's at charges of +1, 0 and −1, and also as the trapped electron distorts it. The elements' energies are our DFT code's too, as the chemical potentials are. The structures, the spins, the orbitals that decide which states count and the relaxation that follows a capture are VASP's. So are r²SCAN's own gap and band edges above.", "The level (+1/−1) takes more than one electron at once (negative U), and there the charge 0 lies 0.33 eV higher with its electron self-trapped (and its self-interaction taken out).", "At a charge of +1, it has 6 O at 2.04 to 2.66 Å, where La had 6 O at 2.38 to 2.69 Å. At a charge of −1, it has 6 O at 2.07 to 2.56 Å, where La had 6 O at 2.38 to 2.69 Å, and one O atom has moved 1.6 Å away from the defect's site.", "These energies put the crystal 52 meV per atom above its competing phases of other formulas, so it is taken as level with them, which narrows the chemical potentials' range or fixes them.", "The following capture's numbers are only for information, and aren't settled, since one of its two states is never stable. At a charge of 0 the defect can capture a hole from the valence-band top, which frees 3.13 eV. The atoms then move, by 3.7 amu^½ Å in mass-weighted distance, and give 0.96 eV to phonons, so the emission peaks at 2.18 eV. Of that relaxation, 0.28 eV is the correction for the cell's size, mostly for the ions' polarisation beyond it. The motion and its forces are only those within the cell. By the forces that set off that motion, the phonons' mean energy is 57 meV, and so the Huang–Rhys factor is 17. That makes the band 0.55 eV wide at half its height in the cold, and 0.61 eV at 300 K. The two states' parabolas cross 1.2 eV up, which is the classical barrier to capture without light. Any error in HSE06's gap passes into these energies. This capture is at the level (+1/0), 3.13 eV above the valence-band top and 0.27 eV below the conduction-band bottom. That isn't among the levels above, since the state at a charge of 0 misses being stable by 0.33 eV where it comes nearest. In that state the electron traps itself. 71% of its orbital is on one Zr. The Zr's 6 bonds to O, of 2.04 to 2.66 Å, change by between −0.18 and +0.14 Å.", "Where Zr has a partly filled d or f shell, its levels are less sure, since r²SCAN misplaces such a shell. At a charge of −1 the extra electrons spread widely from each of the search's usual starting structures that settled in PBEsol, whose conduction band lies too low. So four distorted starting structures were relaxed again at a k-point where that band lies 0.60 eV higher. The lowest structure that kept those electrons localised was relaxed in r²SCAN at the usual k-point, and kept them there too.", "With the Fermi level at the valence-band top, the formation energy is 2.68 eV at a charge of 0. By these runs that charge is never stable.", "O₂ is taken as no richer than at 1000 K and 1 bar, and all else is at 0 K. With the Fermi level less than 0.45 eV above the valence-band top its energy is below zero, so it would form until it had pushed the Fermi level back. No growth is in equilibrium with so unstable a crystal. Its own atoms' chemical potentials are on average 0.05 eV higher than those that are used, and one element's may be many times that, which would shift the formation energies, but not the levels."]}, "run_times": {"this_property": ["Our DFT code, r²SCAN single point (36 atoms, 18 k-points): 64 s on 4 vCPUs (AMD EPYC 7R43).", "Our DFT code, HSE06 single point (36 atoms, 18 k-points): 6.5 min on 16 vCPUs (AMD EPYC).", "Our DFT code, r²SCAN single point with band energies (36 atoms, 36 k-points, bands at 4 k-points): 33 s on 4 vCPUs (Intel Xeon 6975P-C).", "Our DFT code, r²SCAN DFPT Γ-point phonons, permittivity and Born charges with their ground state (36 atoms, 32 k-points, further k-points of its own for the field's response): 10 s on one H100 GPU.", "pydefect, finite-size charge corrections, 21 runs: 2 to 11 s each on 4 vCPUs, summing to 86 s.", "Our DFT code, r²SCAN single point, 5 runs (144 atoms, 1 k-point): from 52 s to 4.8 min (charged cell) on 4 vCPUs (Intel Xeon), summing to 16 min.", "Our DFT code, r²SCAN single point with band energies (36 atoms, 36 k-points, bands at 14 k-points): 28 s on 4 vCPUs (Intel Xeon).", "Its runs, timed or not, include those on the perfect crystal, and any on an element, but not those behind its hull of competing phases."]}}